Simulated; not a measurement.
{"formula": "C18H10Cl2O2", "space_group": "P-1", "property": "orbital make-up of the electronic states", "method": {"name": "r²SCAN+rVV10, with Löwdin's projections of the states", "program": "our DFT code", "known_error": "In our tests on 61 crystals, our DFT code and VASP agreed within 0.05 eV on a centre and 1 point on a share nine times in ten, but another choice of orbitals often changes a share by 10 to 60% of itself, and typically moves a centre by 0.1 eV, or by 0.3 for an early metal's d and 0.7 for a metal's p."}, "notes": ["Our DFT code projects the states on free atoms' orbitals, made orthogonal by Löwdin's method, and our own script averages over energy, so counts and shares are approximate.", "A shell's centre is the mean energy of the middle 80% of its filled states, over all its element's atoms, and its marks are the means around their 10% and 90% points. Its count includes its share of the bonds, so a formally empty shell has one too.", "What a shell has below the lowest energy that is counted, as in the 2s bands of N, O and F, is left out, so its count can be short.", "Energies are from the valence-band top, and states are counted down to −12 eV. A shell may have gaps between its marks, so its centre is a mean and needn't be a level. Weight in a distant band can pull a mark far out, and the centre too.", "The shares of the highest filled and the lowest empty state are means over any states that are degenerate with them. Those within 0.3 eV can differ, since a flatter band nearby can outweigh that state.", "The rest of the states lies in shells that aren't named, such as most elements' outer s, or in no orbital, as between the atoms.", "The remaining notes are on the crystal's structure and ground state.", "In a crystal of molecules, the gap in r²SCAN+rVV10 was typically 35 to 45% narrower than by G₀W₀ in our tests."], "structure": {"cell": {"a": 6.848, "b": 8.07, "c": 13.775, "alpha": 78.2, "beta": 80.96, "gamma": 65.05}, "sites": [["C", "2i", 0.0587, 0.1891, 0.2732], ["C", "2i", 0.0357, 0.2096, 0.9876], ["C", "2i", 0.0917, 0.4671, 0.1509], ["C", "2i", 0.1227, 0.4443, 0.8752], ["C", "2i", 0.1758, 0.705, 0.0394], ["C", "2i", 0.1574, 0.2958, 0.2194], ["C", "2i", 0.1651, 0.2999, 0.6272], ["C", "2i", 0.1748, 0.1602, 0.58], ["C", "2i", 0.185, 0.2842, 0.9442], ["C", "2i", 0.2404, 0.5438, 0.108], ["C", "2i", 0.2294, 0.438, 0.5747], ["C", "2i", 0.2513, 0.0065, 0.4324], ["C", "2i", 0.2583, 0.0429, 0.3187], ["C", "2i", 0.2479, 0.1566, 0.4797], ["C", "2i", 0.3079, 0.4334, 0.476], ["C", "2i", 0.3195, 0.2925, 0.4281], ["C", "2i", 0.3735, 0.1749, 0.2625], ["C", "2i", 0.4262, 0.2817, 0.3269], ["H", "2i", 0.1063, 0.7993, 0.717], ["H", "2i", 0.1075, 0.3008, 0.705], ["H", "2i", 0.0841, 0.0861, 0.0431], ["H", "2i", 0.1226, 0.0539, 0.6196], ["H", "2i", 0.2923, 0.7624, 0.0057], ["H", "2i", 0.2381, 0.5033, 0.8415], ["H", "2i", 0.2233, 0.5471, 0.6113], ["H", "2i", 0.3501, 0.217, 0.9649], ["H", "2i", 0.4059, 0.4763, 0.128], ["H", "2i", 0.3612, 0.5385, 0.4349], ["O", "2i", 0.2374, 0.8678, 0.4808], ["O", "2i", 0.4581, 0.6367, 0.7075], ["Cl", "2i", 0.3411, 0.8293, 0.2723], ["Cl", "2i", 0.4021, 0.9232, 0.8228]], "relaxed_in": "r²SCAN+rVV10", "starting_structure": "a measured one from the Crystallography Open Database"}, "values": {"filled_shells": {"C 2p": {"electrons_per_atom": 2.7, "centre_eV": -4.7, "lower_mark_eV": -9.2, "upper_mark_eV": -0.9}, "H 1s": {"electrons_per_atom": 0.7, "centre_eV": -5.61, "lower_mark_eV": -9.6, "upper_mark_eV": -2.9}, "O 2p": {"electrons_per_atom": 4.5, "centre_eV": -3.66, "lower_mark_eV": -6.8, "upper_mark_eV": -0.7}, "Cl 3p": {"electrons_per_atom": 5.1, "centre_eV": -2.68, "lower_mark_eV": -6.2, "upper_mark_eV": -1.4}}, "shares_within_0.3_eV_of_the_valence_band_top_percent": {"C 2p": 81, "O 2p": 10, "Cl 3p": 6, "the rest": 2}, "shares_within_0.3_eV_of_the_conduction_band_bottom_percent": {"C 2p": 68, "O 2p": 23, "Cl 3p": 4, "the rest": 4}, "shares_of_the_highest_filled_state_percent": {"C 2p": 87, "O 2p": 7, "Cl 3p": 5, "the rest": 1}, "shares_of_the_lowest_empty_state_percent": {"C 2p": 70, "O 2p": 22, "Cl 3p": 3, "the rest": 4}}, "ground_state": {"method": "r²SCAN+rVV10", "program": "our DFT code", "energy_above_hull_meV_per_atom": 294, "magnetic_order": "none"}, "notes_on_the_results": {"notes": ["The remaining notes are on the crystal's structure and ground state.", "Its volume ends 7% smaller than in the measured structure from which it began. The calculation leaves out thermal and zero-point expansion."]}, "run_times": {"this_property": ["Our DFT code, r²SCAN+rVV10 single point with density of states (64 atoms, 48 k-points, 360-point k-mesh for the density of states): 6.9 min on 16 vCPUs (Intel Xeon)."]}}